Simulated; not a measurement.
{"formula": "BaMoO4Cl", "space_group": "C2/m", "property": "effective masses", "method": {"name": "r²SCAN+rVV10 without spin–orbit coupling or phonons, as the bare bands' conductivity masses, averaged over each edge's carriers at 300 K", "program": "The DFT code and BoltzTraP2 26.3.1"}, "notes": ["A carrier's mass is the harmonic mean over directions.", "The distance to the next band is the least at one k-point, among the states within 0.1 eV of the edge.", "Values are capped at 50 mₑ. A heavier mass is only rough, and the interpolation's noise can make it far too light.", "Coordinates of k are in the reciprocal axes of the conventional cell.", "The remaining notes are on the crystal's structure and ground state.", "The gap in r²SCAN+rVV10 is typically 20 to 30% too narrow, by our tests."], "caution": "Some of these results are doubtful; see the notes after them.", "values": {"electron_mass_mₑ": 14, "electron_masses_by_direction_mₑ": {"at 3° from c": 6.2, "along b": 34, "at 3° from the normal to the bc plane": "over 50"}, "electron_density_of_states_mass_mₑ": 14, "effective_density_of_conduction_states_at_300_K_per_cm3": 1.4e+21, "conduction_bottom_at": "near k = (0.08, 0.39, −0.51)", "distance_to_the_next_conduction_band_eV": 1.87, "hole_mass_mₑ": 2.6, "hole_masses_by_direction_mₑ": {"along b": 1.3, "at 2° from c": 3.1, "at 2° from the normal to the bc plane": 23}, "hole_density_of_states_mass_mₑ": 3.5, "effective_density_of_valence_states_at_300_K_per_cm3": 1.7e+20, "valence_top_at": "zone-boundary point k = (1, 0, 0)", "distance_to_the_next_valence_band_eV": 0.11}, "structure": {"cell": {"a": 13.355, "b": 6.149, "c": 7.018, "beta": 113.51}, "sites": [["Ba", "4i", 0.1703, 0, 0.2467], ["Mo", "4i", 0.154, 0, 0.7347], ["O", "4i", -0.0434, 0, 0.1853], ["O", "4i", 0.2705, 0, 0.9675], ["O", "8j", 0.1589, 0.2267, 0.5821], ["Cl", "4i", 0.4716, 0, 0.8441]], "relaxed_in": "r²SCAN+rVV10", "starting_structure": "a calculated one from the Alexandria database"}, "ground_state": {"method": "r²SCAN+rVV10", "program": "dft", "energy_above_hull_meV_per_atom": 128, "magnetic_order": "none"}, "notes_on_the_results": {"notes": ["Electrons, whose edge lies at a point near k = (0.08, 0.39, −0.51): 6.18 mₑ at 3° from c, 33.5 along b and 57 at 3° from the normal to the bc plane, with a harmonic mean of 14.3. Their density-of-states mass, with all bands and valleys, is 14.4 mₑ. At the edge's own wavevector, the next band lies 2.18 eV higher. Among the states within 0.1 eV of the edge, that vertical distance falls to about 1.87 eV.", "The remaining notes are on the crystal's structure and ground state.", "The crystal's relaxation moved far from the starting structure."], "on_the_method": {"known_error": "We have no test on bands as narrow as its electrons', whose masses depend strongly on the functional, and whose real carriers often hop as small polarons, while in our tests the holes' masses of nine semiconductors were 13% off HSE06's."}}, "run_times": {"this_property": ["r²SCAN+rVV10 single point with band energies, 5 runs (14 atoms, 36 k-points): from 8 s (bands at 69 k-points) to 46 s (bands at 320 k-points) on 16 vCPUs (Intel Xeon), summing to 96 s.", "r²SCAN+rVV10 single point with band energies (14 atoms, 36 k-points, bands at 1 k-point): 12 s on 4 vCPUs (Intel Xeon).", "BoltzTraP2, band interpolation and Boltzmann transport (14 atoms, 7 bands, 583 irreducible k-points): 12 s on 4 vCPUs (AMD EPYC).", "Together these used 27 vCPU-minutes."]}}